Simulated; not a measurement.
{"formula": "Rb4RuH6", "space_group": "R-3c", "property": "relaxed structure and formation energy", "method": {"name": "r²SCAN", "program": "dft", "known_error": "On compounds other than oxides and halides in our tests, it missed measured formation enthalpies by 0.06 eV per atom and volumes by 1.6% on average. Its competing phases and elements may have used any of our builds. Put on one zero, their energies agreed within 0.13 meV per atom in nine of ten, but about one magnetic run in fifty ended in another state."}, "notes": ["A learned potential took the relaxation's first steps, and DFT finished it. No distortion of lower symmetry was looked for, except any that an order of spins or orbitals brings, so the crystal may be unstable against one.", "The hull is built from a list of measured and predicted phases of these elements, in the same method. Most of those were relaxed by a learned potential and then loosely by DFT, which in a few left the potential's cell as it was.", "In our tests the cohesive energies of 22 transition metals missed by 0.4 eV per atom on average, and a compound carries its elements' errors in proportion.", "The formation energy leaves out zero-point energy, which matters with so much hydrogen.", "A label such as Rb1 counts that element's sites, in the structure's order.", "The formation energy is relative to bcc Rb, hcp Ru and H₂ molecules.", "Our list of phases has no other structure of this formula, so none was compared."], "structure": {"cell": {"a": 10.548, "c": 13.595}, "sites": [["Rb", "6a", 0, 0, 0.25], ["Rb", "18e", 0.3664, 0, 0.25], ["Ru", "6b", 0, 0, 0], ["H", "36f", 0.0147, 0.1442, 0.4254]], "relaxed_in": "r²SCAN", "before_relaxation": {"source": "a guess, made by putting other elements into another crystal's structure, and relaxing or resizing it with learned potentials", "space_group": "R-3c", "cell": {"a": 10.531, "c": 13.602}, "sites": [["Rb", "6a", 0, 0, 0.25], ["Rb", "18e", 0.3706, 0, 0.25], ["Ru", "6b", 0, 0, 0], ["H", "36f", 0.0161, 0.1444, 0.4266]]}}, "values": {"formation_energy_eV_per_atom": -0.236, "energy_above_hull_meV_per_atom": 40, "cohesive_energy_eV_per_atom": 2.35, "band_gap_eV": 0.71, "gap_is_direct": true, "least_direct_gap_eV": 0.71, "density_g_per_cm3": 3.41, "volume_Å3_per_atom": 19.85, "magnetic_order": "none", "dimensions_of_bonding": 3, "is_polar": false, "nearest_neighbours_Å": {"Ru–H": 1.77, "Rb–H": 2.79}, "neighbours": {"Rb1": "6 H at 2.79 Å", "Rb2": "8 H (6 at 2.87 to 2.92 and 2 at 3.40 Å)", "Ru": "6 H at 1.77 Å [RuH₆ octahedron]", "H": "1 Ru at 1.77 Å and 5 Rb (4 at 2.79 to 2.92 and 1 at 3.40 Å)"}, "shortest_distances_of_other_pairs_Å": {"Rb–Ru": 3.4, "Rb–Rb": 3.87}, "lowest_mixture_of_other_formulas": [{"formula": "Rb3RuH7", "space_group": "P4_2/mnm", "share_of_atoms": 0.5, "formation_energy_eV_per_atom": -0.318, "structure_is_by_analogy": true}, {"formula": "RbH", "space_group": "Fm-3m", "share_of_atoms": 0.455, "formation_energy_eV_per_atom": -0.257, "structure_is_from": "the Materials Project"}, {"formula": "Ru", "share_of_atoms": 0.045}], "energy_above_that_mixture_meV_per_atom": 40}, "notes_on_the_results": {"notes": ["The relaxed crystal is itself among the listed phases, one built by analogy with a form of Na₄RuH₆.", "No moments survive from a start with parallel spins.", "The band gap is direct, at Γ.", "At its size, the gap in r²SCAN is typically 20 to 40% too narrow, by our tests, and can be under half the real one."]}, "run_times": {"relaxation_and_ground_state": ["The learned potential PET-MAD, first guess at the structure, which DFT may not use (22 atoms): 14 s on 4 vCPUs (Intel Xeon).", "r²SCAN single point, 3 runs (22 atoms): from 22 s (108 k-points) to 32 s (3×3×3 k-mesh, spin-polarised) on 4 vCPUs (Intel Xeon), summing to 79 s.", "r²SCAN relaxation (22 atoms, 54 k-points, 4 steps): 16 s on 16 vCPUs (Intel Xeon).", "r²SCAN single point with band energies (22 atoms, 54 k-points, bands at 50 k-points): 8 s on 16 vCPUs (AMD EPYC).", "r²SCAN single point with band energies (22 atoms, 54 k-points, bands at 3 k-points): 22 s on 4 vCPUs (Intel Xeon).", "Together these used 14 vCPU-minutes."]}}